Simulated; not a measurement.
{"formula": "TaSBr", "space_group": "F-43m", "property": "electric field gradients and quadrupole couplings", "method": {"name": "r²SCAN", "program": "dft", "known_error": "In our tests on 74 crystals, none a known magnet or with a U, 83 quadrupole couplings lay typically 10% from the measured ones, but small ones can be far off, and in four salts with nearly degenerate d orbitals Fe's Mössbauer splittings were mostly 1.6 to 3 times too large."}, "notes": ["The gradients are for atoms at rest. Vzz is the tensor's principal value of largest size. A coupling is the size of eQVzz/h, for the isotope's tabulated quadrupole moment Q (Stone, IAEA, INDC(NDS)-0833, 2021).", "Spin–orbit coupling is left out, which can move the gradients at and beside Ta. In our tests it moved some heavy elements' by next to nothing, and Bi's in Bi₂Se₃ by over half.", "The remaining notes are on the crystal's structure and ground state.", "The magnetic orders were compared without spin–orbit coupling, which is strong on Ta, and can change which is lowest.", "r²SCAN can choose the wrong magnetic order, or give one to a crystal that really has none."], "caution": "The crystal's structure or ground state is in some doubt; see the notes after the results.", "structure": {"cell": {"a": 10.283}, "sites": [["Ta", "16e", 0.0998, 0.0998, 0.0998], ["S", "16e", 0.8701, 0.8701, 0.8701], ["Br", "16e", 0.371, 0.371, 0.371]], "relaxed_in": "r²SCAN", "starting_structure": "a calculated one, made by putting other elements into a structure from the Materials Project or the Crystallography Open Database and relaxing it with the learned potential PET-OMat"}, "values": {"sites": {"Ta": {"Vzz_1e21_V_per_m2": 12.4, "asymmetry": 0.0, "isotope": "181Ta", "quadrupole_coupling_size_MHz": 947, "highest_NQR_line_MHz": 203}, "S": {"Vzz_1e21_V_per_m2": -1.14, "asymmetry": 0.02, "isotope": "33S", "quadrupole_coupling_size_MHz": 1.91, "highest_NQR_line_MHz": 0.956}, "Br": {"Vzz_1e21_V_per_m2": -13.0, "asymmetry": 0.07, "isotope": "79Br", "quadrupole_coupling_size_MHz": 97.3, "highest_NQR_line_MHz": 48.7}}}, "ground_state": {"method": "r²SCAN", "program": "dft", "energy_above_hull_meV_per_atom": 32, "magnetic_order": "ferromagnetic", "kind_of_order_is_decided_in_this_method": false}, "notes_on_the_results": {"notes": ["Among the atoms of Br, Vzz lies along 4 different directions.", "By Löwdin's projections, Br's p orbital along the axis of Vzz holds 1.85 electrons, and the two across it 1.74 each on average. These counts move charge from anions to cations, so they compare only between sites with like neighbours, and to about 0.03 electron. In our tests an imbalance of under 0.2 electron followed the gradient poorly.", "The gradients are those of the magnetic state, whose order, uneven filling of the orbitals or slight distortion can give a site a gradient or an asymmetry that the structure's symmetry forbids. Where it makes a site's atoms differ, the largest is given. Vzz runs from −13.0 to −12.6 at Br, from −8.6 to +12.4 at Ta and from −1.14 to −1.06 at S. An NQR line leaves out the hyperfine field of that order, which would split it.", "The remaining notes are on the crystal's structure and ground state.", "The magnetic order is undecided, since the lowest states are too close to rank with confidence.", "A distortion to a lower symmetry strains the crystal by up to 1.9% and shifts atoms by up to 0.09 Å, which is averaged out in the structure that is given.", "Without a U, the gap in r²SCAN of a compound with moments on an open d shell can be several times too narrow."]}, "run_times": {"this_property": ["r²SCAN single point with electric field gradients (12 atoms, 5×5×5 k-mesh, spin-polarised): 59 s on 4 vCPUs (Intel Xeon).", "r²SCAN single point (12 atoms, 5×5×5 k-mesh, spin-polarised): 59 s on 4 vCPUs (Intel Xeon).", "Together these used 7.9 vCPU-minutes."]}}